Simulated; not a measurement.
{"formula": "Cr3Al", "space_group": "Pm-3n", "property": "electric field gradients and quadrupole couplings", "method": {"name": "r²SCAN", "program": "dft", "known_error": "In our tests on 74 crystals, none a known magnet or with a U, 83 quadrupole couplings lay typically 10% from the measured ones, but small ones can be far off, and in four salts with nearly degenerate d orbitals Fe's Mössbauer splittings were mostly 1.6 to 3 times too large."}, "notes": ["The gradients are for atoms at rest. Vzz is the tensor's principal value of largest size. A coupling is the size of eQVzz/h, for the isotope's tabulated quadrupole moment Q (Stone, IAEA, INDC(NDS)-0833, 2021).", "The gradients are those of the magnetic state, whose order, uneven filling of the orbitals or slight distortion can give a site a gradient or an asymmetry that the structure's symmetry forbids. Where it makes a site's atoms differ, the largest is given. An NQR line leaves out the hyperfine field of that order, which would split it.", "The remaining notes are on the crystal's structure and ground state.", "r²SCAN puts the magnetic metals Cr, Fe and Co too low in energy beside many of their compounds, so one that has been made can seem unstable, most of all where that element is among its competing phases.", "r²SCAN can give a metal moments that are too large, or that the real one lacks, and can choose the wrong order.", "r²SCAN's large moments on Cr made several metals' volumes over 5% too large in our tests."], "caution": "Some of these results are doubtful; see the notes after them.", "structure": {"cell": {"a": 4.88}, "sites": [["Cr", "6c", 0.25, 0, 0.5], ["Al", "2a", 0, 0, 0]], "relaxed_in": "r²SCAN", "starting_structure": "a calculated one from the Alexandria database"}, "values": {"sites": {"Cr": {"Vzz_1e21_V_per_m2": 0.62, "asymmetry": 0.75, "Vzz_axis": "along ⟨110⟩", "isotope": "53Cr", "quadrupole_coupling_size_MHz": 2.27, "highest_NQR_line_MHz": 1.23}, "Al": {"Vzz_1e21_V_per_m2": 0.77, "asymmetry": 0.0, "isotope": "27Al", "quadrupole_coupling_size_MHz": 2.75, "highest_NQR_line_MHz": 0.824}}}, "ground_state": {"method": "r²SCAN", "program": "dft", "energy_above_hull_meV_per_atom": 141, "magnetic_order": "antiferromagnetic"}, "notes_on_the_results": {"notes": ["By Löwdin's projections, Cr's d orbitals hold 5.04 electrons, and dxy + dx²−y² − (dxz + dyz)/2 − dz² is +0.04, with z along the axis of Vzz. These counts move charge from anions to cations, so they compare only between sites with like neighbours, and to about 0.03 electron. A positive imbalance makes Vzz more positive, but uneven p orbitals, which aren't counted, often outweigh it.", "At Al, a coarser mesh of k-points may change the gradient by up to a quarter, or by 0.04 × 10²¹ V/m² where it is small.", "The remaining notes are on the crystal's structure and ground state.", "In its magnetic order, a distortion strains the crystal by up to 0.6% and shifts atoms by up to 0.09 Å, which is averaged out in the structure that is given."]}, "run_times": {"this_property": ["r²SCAN single point with electric field gradients, 2 runs (8 atoms, spin-polarised): 53 s (2,048 k-points) and 1.7 min (3,456 k-points) on 16 vCPUs (AMD EPYC).", "r²SCAN single point (8 atoms, 686 k-points, spin-polarised): 87 s on 4 vCPUs (AMD EPYC).", "Together these used 47 vCPU-minutes."]}}